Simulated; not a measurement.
{"what": "The least recoil energy that knocks HfF off a surface, as in sputtering and in the ion step of plasma atomic layer etching", "surface": "bare amorphous HfO₂, then modified (added HF: 9 in the cell, or 7.5 per nm²)", "kick": "It's given to the group HfF, led by its Hf, along the outward normal. All its atoms get the same velocity, whereas a real collision usually hits one. Of a recoil of the Hf alone, only 90% would be the motion of the group as a whole, so its threshold could be quite different.", "series": "Other records change the material, its ending, the modifier, its coverage, the kicked atoms or the angle.", "method": "Born–Oppenheimer molecular dynamics in plane-wave PAW DFT, with r²SCAN in VASP, a cutoff of 400 eV and no dipole correction. It has Γ alone, Gaussian smearing of 0.08 eV, whose free energy it follows, and the PAW files F, H, Hf_pv and O.", "search": "The kicked atoms are given one common velocity, and the rest start still, at 0 K. Velocity Verlet moves them on VASP's forces, with no thermostat and a time step that keeps each move under about 0.1 Å. As bonds stretch, the electrons are solved again from spin-polarised starts, and a lower state is taken. A trial near the threshold then goes back to about where that state became the lower. The energy that it still gains is added to the outward motion of the kicked atoms and their ligands. A trial ends once the leading atom has turned back, or has come clear, with whatever it carries, by 2.5 Å more than the covalent radii's sum and at least 4 Å, or by 0.8 Å less once it's over the whole slab and pulled by under 0.2 eV/Å. One that does neither in 1.6 ps or 700 steps, or that nears the slab's next image, counts as not leaving. One that is clear counts as leaving if it has energy to spare. That is its kinetic energy along the normal, less the binding that remains and the numerical drift of the total energy, of which a hot molecule, or one with atoms that weren't kicked, is charged only its rise's share. The binding comes from the slab and the fragment calculated apart, each neutral and as it stands. Kicks are tried until one that takes it off and one that doesn't lie within 6%. That assumes that a stronger kick never does less, which can fail where the atom runs into others or can take them with it. Where that seemed likely, a weaker kick was tried too.", "limits": "This is one site and one direction, and counts only the first flight. What leaves is taken to be neutral, and the electrons stay in their lowest state that was found. Their total spin is free to change, which a real flight may be too quick for, and would then cost more. There are no vibrations, which would spread the threshold, and no spin–orbit coupling, which would lower it for a heavy open-shell atom. It isn't the ion energy at which sputtering begins, since an ion passes on only part of its energy, and that has to be turned outwards.", "check_against_measurements": "Three thresholds in r²SCAN were checked against electron-beam damage. A threshold's largest part is the energy to free an atom, which was checked by 24 elements' cohesive energies, without zero-point or spin–orbit terms. In r²SCAN those are a mean of 0.36 eV (6%) off, and the differences between elements 0.51 eV (25%), of which 94% have the right sign. The three thresholds meet the marks that were set beforehand, and those differences miss theirs, of 20%. Neither check has a surface of this sort, so it's unchecked.", "slab": "Hf₂₈F₉H₁₅O₅₉, over 119 Å². The slab was cut from a glass that the learned potential PET-MAD-S 1.6 quenched from the melt, and that r²SCAN+rVV10 relaxed to zero stress. Its lower part is held, and carries three split water molecules. That potential placed the water, and annealed the slab, and r²SCAN+rVV10 then chose among several forms. Of the surface before its modification: This is one patch of 1.2 nm² of one glass, whose sites differ from each other and from other patches'. The modified layer is the lowest, in r²SCAN+rVV10 in our DFT code, of those that learned potentials proposed after 12,848 trial structures. A plasma leaves a layer that is less ordered, and often thicker. Its lattice is r²SCAN+rVV10's, from our DFT code. Its free atoms were relaxed in r²SCAN in VASP, to a largest force of 0.04 eV/Å.", "threshold_in_r²SCAN": {"between_eV": [18.76, 19.79], "found": "where the spare energy vanishes, by interpolation", "the_Hf_leaves_just_above_it_as": "HfF₂O(OH)"}, "the_kicked_atoms": {"about": "In r²SCAN, before the kick. Bonds are judged by distance, up to 1.25 times the covalent radii's sum, but none is counted between a compound's cations, and only one for an H on a non-metal. Bader's charges scatter by about 0.1 e between like atoms.", "kicked_mass_Da": 197.5, "depth_of_the_Hf_under_the_highest_atom_Å": 4.17, "bonds_to_the_rest_Å": {"Hf–O": [2.03, 2.07, 2.19, 2.21], "Hf–F": [1.97]}, "bonds_within_the_group_Å": {"Hf–F": [1.91]}, "in_the_way": "Going straight, a kicked Hf would pass 2.33 Å from H 107. They're 2.73 Å apart at rest, and their covalent radii sum to 2.06. That atom is carried off too.", "Bader_charges_e": {"the_kicked_Hf": 2.67, "the_whole_group": 1.97, "mean_of_the_atoms_that_hold_it": {"F": -0.76, "O": -1.33}}, "the_slab's_gap_on_these_k_points_eV": 4.47}, "frozen_removal_energy": {"about": "The energy to take the kicked atoms far away with every atom frozen, theirs and the slab's, as single points on the r²SCAN structure. The slab and the free atoms are each neutral, and each the lowest that a few starting spins led to. The other methods start from r²SCAN's electronic states, and only rVV10 has long-range dispersion. Nothing relaxes, so it's more than a desorption energy.", "eV": {"r²SCAN": 20.28, "r²SCAN+rVV10": 20.64, "PBEsol": 19.81, "RPBE": 17.76, "HSE06": 20.47}, "the_methods": "agree that it costs energy", "spread_eV": 2.88, "spread_%_of_r²SCAN's": 14.2, "moments_in_r²SCAN_μB": {"free HfF": 1, "the slab that is left": 3.0}}, "trials_in_r²SCAN": [{"kick_eV": 18.76, "outcome": "HfF₂O(OH) comes clear, but would fall back", "after_fs": 464, "steps_calculated": 337, "highest_rise_of_the_group's_centre_Å": 8.14, "binding_that_remains_eV": 2.08, "spare_eV": -0.74, "gained_by_changes_of_spin_state_eV": 0.03, "drift_of_the_total_energy_%_of_the_kick": 4.1}, {"kick_eV": 19.79, "outcome": "HfF₂O(OH) leaves", "after_fs": 396, "steps_calculated": 296, "highest_rise_of_the_group's_centre_Å": 7.98, "binding_that_remains_eV": 1.15, "spare_eV": 1.21, "gained_by_changes_of_spin_state_eV": 0.03, "drift_of_the_total_energy_%_of_the_kick": 4.0}, {"kick_eV": 28.69, "outcome": "HfF₂O(OH) leaves", "after_fs": 218, "steps_calculated": 160, "highest_rise_of_the_group's_centre_Å": 7.53, "kinetic_energy_along_the_normal_eV": 11.81, "binding_that_remains_eV": 1.77, "spare_eV": 9.7, "gained_by_changes_of_spin_state_eV": 0.03, "drift_of_the_total_energy_%_of_the_kick": 2.3}], "the_slowest_flight_that_left": {"about": "In r²SCAN, after the kick of 19.79 eV. The rise, the kinetic energy and the pull are along the normal, for the centre of mass of the kicked atoms with any ligands that hung on them, less any that have broken away. Their moment is that within the PAW spheres, which hold only part of it.", "columns": ["fs", "rise_Å", "kinetic_energy_eV", "the_cell's_potential_energy_eV", "pull_back_eV_per_Å", "moment_μB"], "rows": [[11.8, 0.51, 18.25, 1.38, 5.28, 0.0], [25.3, 1.05, 14.8, 3.73, 6.99, 0.0], [38.8, 1.54, 11.39, 5.35, 6.95, 0.0], [53.8, 2.0, 8.92, 6.88, 2.54, 0.0], [71.8, 2.52, 7.43, 7.77, 5.2, 0.0], [92.8, 3.02, 4.78, 8.72, 3.67, 0.0], [116.8, 3.51, 3.71, 9.45, 1.84, 0.0], [143.8, 4.01, 3.59, 10.42, -1.34, 0.0], [169.78, 4.51, 3.77, 10.2, 0.89, 0.0], [197.99, 5.01, 2.63, 10.28, 1.85, 0.0], [229.49, 5.51, 12.22, -1.66, 0.0], [260.99, 6.0, 1.82, 11.94, 3.79, 0.0], [298.23, 6.51, 2.39, 13.02, -1.52, 0.0], [331.4, 7.0, 1.69, 13.38, 1.15, 0.03], [365.9, 7.51, 2.86, 12.46, -0.13, 0.01]], "hardest_pull_eV_per_Å": 7.16, "at_a_rise_of_Å": 1.38, "as_HfF₂O(OH)_comes_clear": {"angle_from_the_normal_deg": 14, "kinetic_energy_of_its_sideways_motion_eV": 0.15, "kinetic_energy_of_its_rotation_and_vibration_eV": 1.74, "kinetic_energy_of_the_slab_eV": 2.04, "largest_move_of_an_atom_of_the_slab_Å": 2.74}}, "tests_of_the_method": {"The frozen removal energy in r²SCAN on a shifted 2×2 mesh": {"eV": 20.29, "difference_eV": 0.0, "difference_%": 0.0}, "The frozen removal energy in r²SCAN with harder or semicore PAW files at 600 eV": {"eV": 20.14, "difference_eV": -0.15, "difference_%": -0.7}}, "structure": {"about": "In Å, with atoms counted from 0.", "cell": [[11.045, 0.0, 0.0], [-0.301, 10.819, 0.0], [0.0, 0.0, 27.6]], "symbols": ["O", "O", "O", "Hf", "Hf", "O", "O", "O", "Hf", "O", "Hf", "Hf", "O", "O", "O", "O", "O", "Hf", "O", "Hf", "Hf", "O", "O", "O", "O", "O", "O", "Hf", "O", "O", "Hf", "O", "Hf", "Hf", "O", "Hf", "O", "O", "O", "Hf", "O", "H", "H", "O", "H", "H", "O", "H", "H", "O", "Hf", "O", "O", "O", "O", "O", "Hf", "Hf", "O", "O", "Hf", "O", "O", "Hf", "O", "O", "O", "O", "Hf", "O", "Hf", "O", "Hf", "O", "O", "O", "O", "Hf", "O", "Hf", "O", "Hf", "Hf", "O", "O", "O", "O", "Hf", "O", "O", "O", "O", "Hf", "F", "F", "F", "H", "F", "F", "F", "H", "H", "F", "H", "H", "F", "F", "H", "H", "H", "H"], "positions": [[4.261, 1.958, 4.916], [9.528, 8.735, 4.066], [10.165, 4.413, 4.75], [1.026, 4.792, 4.981], [-0.088, 9.996, 4.558], [4.146, 7.474, 2.655], [6.901, 8.256, 4.61], [1.971, 3.436, 3.627], [3.057, 7.979, 4.209], [5.046, 4.194, 6.951], [2.333, 1.742, 4.914], [5.618, 2.347, 6.356], [9.872, 0.572, 5.287], [7.57, 2.533, 5.751], [1.544, 9.102, 3.87], [0.983, 5.385, 6.872], [2.018, 6.307, 4.3], [8.725, 8.243, 5.782], [9.403, 6.454, 6.39], [8.717, 4.309, 6.109], [5.617, 9.168, 6.042], [10.53, 9.066, 6.431], [4.279, 2.08, 8.061], [5.564, 0.263, 6.567], [1.72, 0.124, 5.932], [3.958, 7.954, 6.117], [6.887, 7.56, 6.973], [8.797, 1.012, 6.78], [7.66, 9.826, 6.836], [9.74, 2.813, 7.216], [-0.152, 6.857, 7.828], [7.726, 4.499, 7.956], [0.732, 10.249, 7.7], [0.517, 3.438, 7.92], [1.548, 3.061, 6.13], [6.206, 5.764, 7.69], [1.466, 8.172, 7.661], [6.846, 1.814, 8.203], [5.192, 9.052, 8.168], [3.387, 7.977, 8.179], [6.962, 5.309, 5.578], [6.879, 6.044, 4.958], [6.892, 8.544, 3.691], [1.034, 0.885, 3.479], [0.503, 1.544, 3.021], [2.618, 3.776, 3.006], [4.565, 9.685, 4.312], [4.377, 10.627, 4.22], [3.936, 6.808, 2.0], [4.213, 6.125, 8.369], [4.021, 3.948, 8.828], [9.36, 8.072, 8.726], [10.007, 0.154, 8.2], [10.319, 5.044, 8.624], [5.794, 4.151, 9.796], [2.832, 10.182, 8.558], [5.199, 0.321, 8.656], [7.322, 8.714, 8.758], [1.004, 1.487, 8.355], [3.749, 3.048, 10.782], [7.574, 3.123, 9.545], [-0.083, 3.101, 10.216], [0.369, 6.903, 9.952], [5.4, 3.355, 11.881], [6.748, 6.845, 9.452], [0.434, 9.833, 9.697], [4.384, 0.227, 10.556], [6.653, 10.465, 9.566], [10.749, 1.004, 9.947], [8.35, 4.677, 10.765], [10.314, 5.138, 10.597], [8.859, 1.674, 10.163], [2.267, 10.103, 10.676], [2.057, 4.022, 9.158], [6.626, 2.024, 11.09], [7.94, 8.705, 10.786], [2.912, 8.13, 10.223], [10.033, 8.551, 10.647], [6.158, 5.27, 12.274], [7.45, 6.586, 11.311], [4.708, 1.52, 12.795], [7.626, 10.993, 11.265], [6.356, 0.972, 14.143], [1.533, 1.104, 11.042], [9.607, 10.47, 11.307], [6.54, -0.547, 12.657], [0.967, 4.993, 11.699], [1.806, 3.119, 11.145], [9.453, 6.794, 11.597], [4.302, 4.034, 13.777], [4.509, 10.244, 14.643], [0.782, 8.565, 11.909], [1.986, 6.772, 11.421], [3.109, -0.816, 12.604], [2.071, 2.943, 13.098], [7.34, 0.251, 15.595], [5.716, 5.693, 13.027], [6.655, 2.952, 13.586], [3.531, 5.594, 11.081], [5.193, 1.964, 15.41], [4.653, 3.487, 14.518], [3.807, 1.532, 13.151], [2.483, 7.045, 13.245], [4.012, 10.434, 15.451], [3.87, 10.033, 13.921], [6.652, 7.636, 12.791], [8.238, 1.117, 13.12], [0.879, 8.821, 12.837], [4.659, 0.629, 11.427], [6.483, -1.516, 12.797], [3.338, 3.846, 13.747]], "held_atoms": [0, 1, 2, 3, 4, 5, 6, 7, 8, 9, 10, 11, 12, 13, 14, 15, 16, 17, 18, 19, 20, 21, 22, 23, 24, 25, 26, 27, 28, 29, 30, 31, 32, 33, 34, 35, 36, 37, 38, 39, 40, 41, 42, 43, 44, 45, 46, 47, 48], "kicked_atoms": [92, 102], "direction_of_the_kick": [0, 0, 1], "moves_of_over_0.2_Å_by_the_end_of_the_trial_at_19.79_eV": {"O 51": [-0.11, 0.17, 0.05], "O 53": [0.09, -0.08, 0.24], "O 55": [-0.03, 0.22, -0.07], "O 59": [-0.22, 0.51, 0.4], "O 61": [0.74, 1.43, 1.62], "O 62": [-0.23, 0.26, -0.07], "O 65": [0.09, 0.11, 0.21], "O 66": [0.02, 0.23, -0.02], "Hf 68": [0.17, 0.07, 0.15], "Hf 70": [-0.02, 0.2, 0.2], "O 71": [0.28, 0.26, 0.15], "Hf 72": [0.18, -0.06, -0.12], "O 76": [0.24, 0.13, -0.09], "O 80": [-0.07, 0.16, 0.17], "O 83": [-0.13, 0.33, 0.27], "O 86": [1.24, 0.92, 9.66], "Hf 87": [0.04, -0.03, 0.96], "O 89": [-2.11, 0.93, 0.2], "O 90": [-0.21, 0.25, 0.16], "O 91": [-0.92, -1.32, 6.85], "Hf 92": [-0.88, -0.79, 8.31], "F 94": [0.03, -0.93, 0.62], "F 95": [0.23, -0.18, -0.12], "H 96": [0.21, -0.07, 0.11], "F 98": [-3.51, -1.18, 9.15], "F 99": [0.48, -0.18, 0.48], "H 100": [-2.29, 1.45, 0.42], "F 102": [-0.38, -1.69, 4.86], "H 103": [0.03, 0.01, 0.28], "H 104": [-0.32, 0.16, 0.33], "F 105": [-0.17, -0.01, -0.12], "H 107": [-1.5, -1.77, 5.11], "H 110": [-1.51, 1.99, 0.04]}}, "run_times": ["r²SCAN relaxation in VASP (111 atoms): 446 s on 32 vCPUs (AMD EPYC).", "single point in VASP (r²SCAN), 9 runs (105 to 111 atoms): 179 to 2,072 s each on 32 vCPUs (AMD EPYC, Intel Xeon).", "single points of a free atom or molecule in VASP, in several spin states (r²SCAN), 5 runs (2 to 6 atoms): 74 to 558 s each on 16 vCPUs (AMD EPYC, Intel Xeon).", "a leg of a r²SCAN trajectory in VASP, 22 runs (111 atoms): 2,187 to 9,820 s each on 32 vCPUs (AMD EPYC, Intel Xeon).", "single points in VASP (r²SCAN, r²SCAN+rVV10, PBEsol, RPBE), 2 runs (109 to 111 atoms): 221 to 1,402 s each on 32 vCPUs (AMD EPYC, Intel Xeon).", "single points of a free atom or molecule in VASP, in several spin states (r²SCAN, r²SCAN+rVV10, PBEsol, RPBE) (2 atoms): 174 s on 16 vCPUs (AMD EPYC).", "r²SCAN single point in VASP, with Bader's charges by critic2 (111 atoms): 283 s on 32 vCPUs (AMD EPYC).", "single points in VASP (r²SCAN, HSE06), 2 runs (109 to 111 atoms): 1,145 to 5,007 s each on 32 vCPUs (AMD EPYC).", "single points of a free atom or molecule in VASP, in several spin states (r²SCAN, HSE06) (2 atoms): 166 s on 16 vCPUs (Intel Xeon)."]}